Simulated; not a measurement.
{"formula": "Gd2CoGa8", "space_group": "P4/mmm", "property": "plasma frequency and Fermi velocity", "method": {"name": "r²SCAN", "program": "The DFT code and BoltzTraP2 26.3.1", "known_error": "In our tests on 28 metals, its plasma frequencies missed the measured ones by 13% in the median and were mostly too high, most of all in the magnets Fe and FeSn, at 1.7 and 2.6 times the measured."}, "notes": ["BoltzTraP2 interpolated the bands from 4554 irreducible k-points. The sums over the Fermi surface are at 300 K, without spin–orbit coupling, averaged over magnetic domains. The plasma frequency is Drude's, unscreened. All electrons are taken to have one mean free path λ, which isn't calculated. Correlations that make electrons heavier are left out.", "These are the figures of the magnetic order that is given, and can change much with that order.", "The remaining notes are on the crystal's structure and ground state.", "r²SCAN puts the magnetic metals Cr, Fe and Co too low in energy beside many of their compounds, so one that has been made can seem unstable, most of all where that element is among its competing phases.", "r²SCAN can choose the wrong magnetic order in a metal."], "structure": {"cell": {"a": 4.219, "c": 11.08}, "sites": [["Gd", "2g", 0, 0, 0.3047], ["Co", "1a", 0, 0, 0], ["Ga", "2e", 0, 0.5, 0.5], ["Ga", "2h", 0.5, 0.5, 0.3024], ["Ga", "4i", 0, 0.5, 0.1147]], "relaxed_in": "r²SCAN", "starting_structure": "a calculated one from the Materials Project"}, "values": {"plasma_frequency_eV": 4.34, "rms_fermi_velocity_1e5_m_per_s": 6.08, "resistivity_times_mean_free_path_1e-16_ohm_m2": 16.8, "lowest_plasma_frequency_eV": 2.79, "highest_plasma_frequency_eV": 4.94, "resistivity_times_mean_free_path_along_best_axis_1e-16_ohm_m2": 13.3, "resistivity_times_mean_free_path_along_worst_axis_1e-16_ohm_m2": 36.3}, "ground_state": {"method": "r²SCAN", "program": "dft", "energy_above_hull_meV_per_atom": 23, "magnetic_order": "antiferromagnetic"}, "notes_on_the_results": {"notes": ["The plasma frequency is 4.94 eV in the ab plane and 2.79 along c, with a root mean square of 4.34. On their own k-mesh, these sums have 0.35 states per eV and atom at the Fermi level.", "The resistivity times λ is 13.3 × 10⁻¹⁶ Ω m² in the ab plane and 36.3 along c, with a harmonic mean of 16.8."]}, "run_times": {"this_property": ["r²SCAN single point with band energies, 25 runs (22 atoms, 240 k-points, spin-polarised): from 63 s (bands at 46 k-points) to 3.6 min (bands at 320 k-points) on 16 vCPUs (AMD EPYC), summing to 55 min.", "BoltzTraP2, band interpolation and Boltzmann transport, 5 runs (22 atoms, 20 bands): from 6 s (46 irreducible k-points) to 35 s (1,664 irreducible k-points) on 4 vCPUs, summing to 73 s.", "BoltzTraP2, band interpolation and Boltzmann transport (22 atoms, 20 bands, 4,554 irreducible k-points): 75 s on 32 vCPUs (Intel Xeon).", "Together these used 15 vCPU-hours."]}}